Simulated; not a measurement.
{"material": "amorphous C₈₅Si₉N₆ at 3.176 g/cm³", "nominal_atomic_percent": {"C": 85.0, "N": 6.0, "Si": 9.0}, "how_its_cells_were_made": "Learned potentials (NEPs) cooled 6 melts of about 100 atoms (starting temperature 5200 to 5900 K) at 12 to 210 K/ps, at the stated density. Of several coolings of each, the amorphous one of lowest energy was annealed by the learned potential PET-MAD. The amorphous ones were 6 from NEP89. VASP, in r²SCAN+rVV10 without spin, then relaxed each glass's atoms at 0 K. Springs hindered gas molecules from forming while it was hot. The density is an input. So fast a quench leaves far more dangling bonds than a real film has, and the composition may really crystallise or unmix.", "cell": "Number 3 of 5. One cell's values scatter about the glass's.", "atoms_in_the_cell": {"C": 85, "N": 6, "Si": 9}, "structure": {"method": "A learned potential's quench, last relaxed in r²SCAN+rVV10 by our DFT code.", "cubic_cell_side_angstrom": 8.921, "positions_angstrom": {"C": [[4.94, 8.11, 7.59], [7.49, 3.8, 3.93], [5.57, 8.59, 6.27], [1.39, 3.35, 5.13], [2.67, 7.33, 7.88], [7.39, 7.41, 7.92], [2.18, 8.47, 8.61], [8.46, 4.8, 1.13], [2.95, 3.26, 8.8], [0.76, 3.62, 7.91], [5.06, 0.12, 1.76], [7.21, 2.02, 8.69], [6.33, 6.2, 5.47], [1.97, 6.14, 8.16], [3.3, 1.97, 2.39], [8.46, 4.89, 4.3], [3.15, 3.09, 3.23], [8.85, 2.11, 2.6], [4.27, 3.91, 3.23], [6.67, 4.18, 2.54], [0.1, 0.12, 7.47], [3.38, 0.18, 5.36], [4.65, 1.48, 2.21], [2.59, 5.16, 7.32], [7.75, 6.32, 4.81], [8.91, 0.43, 0.99], [8.4, 2.56, 3.82], [7.18, 1.55, 5.9], [7.68, 6.0, 1.56], [8.73, 7.21, 8.76], [8.24, 2.55, 1.5], [0.34, 4.39, 5.58], [4.44, 2.95, 8.62], [3.72, 5.62, 6.72], [4.95, 7.86, 4.02], [7.85, 8.5, 7.06], [7.15, 8.27, 2.96], [8.53, 1.77, 0.37], [5.59, 7.49, 5.27], [1.98, 3.8, 3.83], [5.47, 3.44, 2.74], [2.44, 2.94, 6.31], [0.62, 8.49, 8.74], [5.49, 3.84, 8.59], [8.91, 4.77, 8.57], [3.64, 8.49, 4.17], [8.54, 2.14, 6.21], [6.42, 3.7, 4.97], [0.75, 2.23, 8.47], [7.7, 4.31, 7.71], [3.86, 7.07, 7.24], [6.2, 1.22, 8.88], [7.64, 8.53, 1.51], [3.9, 3.2, 5.95], [6.89, 3.45, 8.67], [7.94, 7.47, 3.85], [8.64, 3.6, 6.72], [2.01, 1.46, 6.74], [5.7, 4.8, 5.42], [2.67, 0.87, 8.0], [2.28, 1.39, 1.5], [4.8, 2.14, 5.78], [2.2, 3.79, 7.51], [0.56, 1.44, 7.16], [2.72, 8.59, 3.16], [0.36, 2.14, 4.9], [6.45, 5.63, 2.24], [5.77, 8.4, 2.93], [8.11, 7.17, 1.13], [2.2, 1.94, 0.1], [4.47, 0.73, 6.18], [4.44, 4.55, 6.03], [1.61, 6.22, 2.46], [6.13, 2.42, 5.5], [6.25, 8.9, 0.72], [4.9, 1.62, 8.5], [0.91, 1.01, 2.14], [4.16, 0.63, 7.74], [6.04, 7.77, 8.67], [1.21, 0.95, 4.6], [2.14, 0.71, 5.55], [7.47, 3.73, 1.29], [0.5, 6.1, 8.06], [6.91, 0.27, 6.28], [1.41, 0.27, 3.36]], "N": [[5.44, 5.19, 8.34], [5.7, 2.18, 2.51], [1.59, 6.76, 4.98], [2.68, 4.12, 0.96], [4.08, 5.21, 3.61], [4.01, 6.71, 1.4]], "Si": [[0.79, 7.41, 3.55], [0.42, 6.15, 6.07], [3.23, 8.52, 1.38], [6.73, 5.78, 7.24], [2.46, 5.61, 4.01], [2.59, 5.73, 1.03], [0.69, 4.65, 2.68], [4.98, 6.43, 2.93], [5.49, 6.27, 0.65]]}}, "density": {"method": "It's an input.", "g_per_cm3": 3.18}, "pressure": {"method": "The static pressure at that density, in r²SCAN+rVV10 by our DFT code.", "known_error": "It was within 1.5 GPa of VASP's in 19 films. It depends on the quench, and isn't a prediction of a deposited film's stress.", "caution": "Some of these results are doubtful; see the notes after them.", "gpa": 18.1, "notes_on_the_results": {"caution": ["At this density the quenched network is strongly compressed, so the values below aren't those of a film that is free of stress."]}}, "thermal_conductivity": {"method": "Calculated by the harmonic theory of Allen and Feldman, in r²SCAN+rVV10 without spin, by our plane-wave PAW DFT code. That relaxed the cell's atoms again at its volume, to 0.003 eV/Å, and found its force constants by perturbation theory, at 500 eV and the k-point (¼, ¼, ¼). They were interpolated to 4×4×4 wavevectors. The long-ranged forces of the Born charges are left out in this cell, where the filled and empty levels at that k-point, which may be a defect's, lie within 0.5 eV, and the levels there are smeared by 0.05 eV. A mode's diffusivity sums its couplings to the others by the heat flux, and we gave that sum's delta function a Gaussian's standard deviation of 2.7 meV, which is four spacings of the lower half of the modes. The modes have Bose–Einstein statistics, and the structure is frozen at every temperature. Anharmonicity, the long free paths of sound waves, any electrons' heat and a film's interfaces are left out.", "known_error": "It failed its check, and can read far too low. For 17 films of silicon nitride, silicon and carbon at room temperature, it gave a median 0.7 of the measured value, and 0.4 to 1.0 for eight in ten. It told them apart no better than one constant does. Hydrogenated silicon came out at a third of the measured value, and a bulk diamond-like carbon at under a tenth. Three carbon films read 0.8 to 1.5 at room temperature, and 0.4 to 0.9 at 100 K.", "cautions": ["Some of these results are doubtful; see the notes after them."], "at_300_k_w_per_m_k": 1.84, "along_x_y_and_z_at_300_k_w_per_m_k": [2.08, 1.95, 1.49], "by_temperature_w_per_m_k": {"100 K": 0.43, "150 K": 0.807, "200 K": 1.19, "250 K": 1.54, "300 K": 1.84, "400 K": 2.29, "500 K": 2.58, "600 K": 2.78}, "notes_on_the_results": {"cautions": ["In this cell, halving or doubling the Gaussian changes the value at 300 K by 12%.", "In this cell, halving or doubling the Gaussian changes the value at 100 K by 37%."]}}, "notes_on_the_results": {"remarks": ["One melt gave no relaxation. The relaxation stalled."]}, "run_times": ["r²SCAN+rVV10 relaxation, perturbation theory and Allen–Feldman sums in our DFT code (100 atoms): 289 s on 16 vCPUs (AMD EPYC)."]}